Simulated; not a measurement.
{"material": "amorphous Ti₀.₇Ba₀.₃O₁.₄₆N₀.₁₆ on GaN", "family": "amorphous insulators on GaN and silicon carbide", "design": {"channel": "GaN", "host": "Ti", "guest": "Ba", "share": 0.3, "nitrogen": 0.1}, "what": "one periodic stack of amorphous Ti₀.₇Ba₀.₃O₁.₄₆N₀.₁₆ and GaN(0001), with two interfaces", "formula": "Ba12Ga120Ti28H18N128O65", "method": "Quenched from the melt with the learned potential PET-MAD, and partly relaxed in r²SCAN with the channel's inner planes held. The barriers use this stack's line-up, HSE06 edges for the channel, and dielectric-dependent PBE0 edges for the vibrating glass. The channel is two mirrored halves, whose backs are capped with hydrogen and face each other across a gap.", "check_against_measurements": {"summary": "Barriers for holes were compared with 18 photoemission values from three groups, mostly of simple oxides on GaN. A change of insulator within one group's values was 0.63 eV off, against 1.03 eV for predicting no change, but among the metal oxides alone it was hardly better than predicting no change. Barriers for electrons failed the same check (1.6 eV off, no better than no change), and oxynitrides, the interface's own dipole and the other properties are unchecked.", "properties": {"barrier for holes": {"bar": "missed, with an error in a change of 0.63 eV, where 0.5 was allowed and predicting no change gives 1.03", "least_change_taken_as_resolved": "0.65 eV"}}, "failed": {"barrier for electrons": "an error in a change of 1.63 eV, against a bar of 0.50 and 1.60 for predicting no change"}}, "known_limit": "Against 12 measured cases on GaN and SiC, ten of this method's conduction edges were within about 0.8 eV, as often high as low. MgO's was about 3 eV too low, and that of an oxide of Al and Ti 1.5 eV too high. So a change in the barrier for electrons between insulators was no better than predicting none.", "caveats": ["By our own rule, a cell is partly crystallised if its cations' strongest Bragg peak is over half a perfect crystal's. Glassy ones have 0.15 to 0.4 of it, and some lie between.", "The hybrid's gaps of these glasses can miss those of real films by about 2 eV either way. Silica's is 9.9 eV against a measured 8.9 (Afanas'ev and Stesmans, 2000), and MgO's barriers on GaN are 2.3 eV for holes and 0.1 for electrons, against a measured 1.2 and 2.8 (Supardan and colleagues, 2019)."], "against_photoemission": "This very pair wasn't compared. In the check's TiO₂ on GaN, the insulator's conduction edge over the channel's valence edge is 0.53 eV above one group's measured value, and the barrier for holes is 0.34 eV above one group's measured value. Nitrogen moves the valence edge, and this design may miss by another amount.", "quench_ps": 13.8, "partly_crystallised": false, "strongest_bragg_peak_of_the_cations": 0.244, "barriers_ev": {"electrons": 0.589, "holes": 0.908}, "r2scan_gap_at_one_k_point_ev": 2.064, "largest_force_left_ev_angstrom": 0.104, "structure_from_learned_potential": {"lattice_angstrom": [[9.567, 5.524, 0.0], [-9.567, 5.524, 0.0], [0.0, 0.0, 46.98]], "sites_fractional": [["Ga", 0.0069, 0.5055, 0.596], ["Ga", 0.1721, 0.8394, 0.6001], ["Ga", 0.9938, 0.993, 0.6017], ["Ga", 0.1661, 0.3348, 0.5994], ["Ga", 0.3317, 0.6655, 0.5945], ["Ga", 0.3307, 0.168, 0.5972], ["Ga", 0.5019, 0.5007, 0.5946], ["Ga", 0.6719, 0.8394, 0.5871], ["Ga", 0.5062, 0.0002, 0.5985], ["Ga", 0.6668, 0.3324, 0.5968], ["Ga", 0.8368, 0.6653, 0.5983], ["Ga", 0.8339, 0.1753, 0.6009], ["N", 0.1692, 0.674, 0.5828], ["N", 0.3395, 0.0047, 0.5845], ["N", 0.1594, 0.1627, 0.5852], ["N", 0.3343, 0.4984, 0.5826], ["N", 0.5005, 0.8319, 0.5819], ["N", 0.5009, 0.3335, 0.5829], ["N", 0.6715, 0.6693, 0.5835], ["N", 0.8369, 0.0094, 0.5841], ["N", 0.6686, 0.1681, 0.5836], ["N", 0.8352, 0.5002, 0.5836], ["N", 0.9999, 0.8322, 0.5848], ["N", 0.0029, 0.3356, 0.5838], ["Ga", 0.1661, 0.6682, 0.5418], ["Ga", 0.3339, 0.0003, 0.5429], ["Ga", 0.1653, 0.1662, 0.5432], ["Ga", 0.3322, 0.4987, 0.5416], ["Ga", 0.4977, 0.8336, 0.5405], ["Ga", 0.4999, 0.3319, 0.5416], ["Ga", 0.6677, 0.6648, 0.5408], ["Ga", 0.8383, 0.0057, 0.5418], ["Ga", 0.6674, 0.1666, 0.5425], ["Ga", 0.8337, 0.4998, 0.5421], ["Ga", 0.0007, 0.8338, 0.5432], ["Ga", 0.0006, 0.3334, 0.5426], ["N", 0.0, 0.5, 0.5283], ["N", 0.1667, 0.8333, 0.5283], ["N", 0.0, 0.0, 0.5283], ["N", 0.1667, 0.3333, 0.5283], ["N", 0.3333, 0.6667, 0.5283], ["N", 0.3333, 0.1667, 0.5283], ["N", 0.5, 0.5, 0.5283], ["N", 0.6667, 0.8333, 0.5283], ["N", 0.5, 0.0, 0.5283], ["N", 0.6667, 0.3333, 0.5283], ["N", 0.8333, 0.6667, 0.5283], ["N", 0.8333, 0.1667, 0.5283], ["Ga", 0.0, 0.5, 0.4867], ["Ga", 0.1667, 0.8333, 0.4867], ["Ga", 0.0, 0.0, 0.4867], ["Ga", 0.1667, 0.3333, 0.4867], ["Ga", 0.3333, 0.6667, 0.4867], ["Ga", 0.3333, 0.1667, 0.4867], ["Ga", 0.5, 0.5, 0.4867], ["Ga", 0.6667, 0.8333, 0.4867], ["Ga", 0.5, 0.0, 0.4867], ["Ga", 0.6667, 0.3333, 0.4867], ["Ga", 0.8333, 0.6667, 0.4867], ["Ga", 0.8333, 0.1667, 0.4867], ["N", 0.1667, 0.6667, 0.473], ["N", 0.3333, 1.0, 0.473], ["N", 0.1667, 0.1667, 0.473], ["N", 0.3333, 0.5, 0.473], ["N", 0.5, 0.8333, 0.473], ["N", 0.5, 0.3333, 0.473], ["N", 0.6667, 0.6667, 0.473], ["N", 0.8333, 1.0, 0.473], ["N", 0.6667, 0.1667, 0.473], ["N", 0.8333, 0.5, 0.473], ["N", 0.0, 0.8333, 0.473], ["N", 1.0, 0.3333, 0.473], ["Ga", 0.1667, 0.6667, 0.4314], ["Ga", 0.3333, 1.0, 0.4314], ["Ga", 0.1667, 0.1667, 0.4314], ["Ga", 0.3333, 0.5, 0.4314], ["Ga", 0.5, 0.8333, 0.4314], ["Ga", 0.5, 0.3333, 0.4314], ["Ga", 0.6667, 0.6667, 0.4314], ["Ga", 0.8333, 1.0, 0.4314], ["Ga", 0.6667, 0.1667, 0.4314], ["Ga", 0.8333, 0.5, 0.4314], ["Ga", 0.0, 0.8333, 0.4314], ["Ga", 1.0, 0.3333, 0.4314], ["N", 0.0, 0.5, 0.4178], ["N", 0.1667, 0.8333, 0.4178], ["N", 0.0, 0.0, 0.4178], ["N", 0.1667, 0.3333, 0.4178], ["N", 0.3333, 0.6667, 0.4178], ["N", 0.3333, 0.1667, 0.4178], ["N", 0.5, 0.5, 0.4178], ["N", 0.6667, 0.8333, 0.4178], ["N", 0.5, 0.0, 0.4178], ["N", 0.6667, 0.3333, 0.4178], ["N", 0.8333, 0.6667, 0.4178], ["N", 0.8333, 0.1667, 0.4178], ["Ga", 0.0, 0.5, 0.3761], ["Ga", 0.1667, 0.8333, 0.3761], ["Ga", 0.0, 0.0, 0.3761], ["Ga", 0.1667, 0.3333, 0.3761], ["Ga", 0.3333, 0.6667, 0.3761], ["Ga", 0.3333, 0.1667, 0.3761], ["Ga", 0.5, 0.5, 0.3761], ["Ga", 0.6667, 0.8333, 0.3761], ["Ga", 0.5, 0.0, 0.3761], ["Ga", 0.6667, 0.3333, 0.3761], ["Ga", 0.8333, 0.6667, 0.3761], ["Ga", 0.8333, 0.1667, 0.3761], ["N", 0.1667, 0.6667, 0.3625], ["N", 0.3333, 1.0, 0.3625], ["N", 0.1667, 0.1667, 0.3625], ["N", 0.3333, 0.5, 0.3625], ["N", 0.5, 0.8333, 0.3625], ["N", 0.5, 0.3333, 0.3625], ["N", 0.6667, 0.6667, 0.3625], ["N", 0.8333, 1.0, 0.3625], ["N", 0.6667, 0.1667, 0.3625], ["N", 0.8333, 0.5, 0.3625], ["N", 0.0, 0.8333, 0.3625], ["N", 1.0, 0.3333, 0.3625], ["H", 0.3333, 1.0, 0.3408], ["H", 0.1667, 0.1667, 0.3408], ["H", 0.3333, 0.5, 0.3408], ["H", 0.5, 0.8333, 0.3408], ["H", 0.6667, 0.6667, 0.3408], ["H", 0.6667, 0.1667, 0.3408], ["H", 0.8333, 0.5, 0.3408], ["H", 0.0, 0.8333, 0.3408], ["H", 1.0, 0.3333, 0.3408], ["Ga", 0.9958, 0.5006, 0.9995], ["Ga", 0.165, 0.8311, 0.0006], ["Ga", 0.9994, 0.9962, 0.0011], ["Ga", 0.1672, 0.3345, 0.0003], ["Ga", 0.331, 0.6628, 0.0014], ["Ga", 0.3327, 0.1662, 0.0009], ["Ga", 0.5042, 0.5046, 0.9993], ["Ga", 0.6649, 0.8344, 0.9987], ["Ga", 0.4951, 0.9935, 0.9991], ["Ga", 0.6653, 0.3335, 0.9983], ["Ga", 0.8325, 0.6669, 0.0018], ["Ga", 0.8328, 0.1659, 0.0012], ["N", 0.1648, 0.6649, 0.0136], ["N", 0.3328, 0.9986, 0.0137], ["N", 0.166, 0.1662, 0.0137], ["N", 0.3344, 0.4978, 0.0135], ["N", 0.4978, 0.8316, 0.014], ["N", 0.4999, 0.3344, 0.0128], ["N", 0.6673, 0.6703, 0.0143], ["N", 0.8323, 0.9978, 0.0139], ["N", 0.6621, 0.1635, 0.012], ["N", 0.8292, 0.498, 0.0142], ["N", 0.0003, 0.8322, 0.0146], ["N", 0.9999, 0.3357, 0.0136], ["Ga", 0.1662, 0.6663, 0.0552], ["Ga", 0.3337, 0.9997, 0.0552], ["Ga", 0.1667, 0.1667, 0.0553], ["Ga", 0.3339, 0.4995, 0.0553], ["Ga", 0.5004, 0.8336, 0.0552], ["Ga", 0.5008, 0.3341, 0.0547], ["Ga", 0.6666, 0.6675, 0.0553], ["Ga", 0.8328, 0.999, 0.0553], ["Ga", 0.6656, 0.1664, 0.0546], ["Ga", 0.8327, 0.4994, 0.0553], ["Ga", 0.0001, 0.8332, 0.0558], ["Ga", 0.0003, 0.3341, 0.0552], ["N", 0.0, 0.5, 0.0689], ["N", 0.1667, 0.8333, 0.0689], ["N", 0.0, 0.0, 0.0689], ["N", 0.1667, 0.3333, 0.0689], ["N", 0.3333, 0.6667, 0.0689], ["N", 0.3333, 0.1667, 0.0689], ["N", 0.5, 0.5, 0.0689], ["N", 0.6667, 0.8333, 0.0689], ["N", 0.5, 0.0, 0.0689], ["N", 0.6667, 0.3333, 0.0689], ["N", 0.8333, 0.6667, 0.0689], ["N", 0.8333, 0.1667, 0.0689], ["Ga", 0.0, 0.5, 0.1106], ["Ga", 0.1667, 0.8333, 0.1106], ["Ga", 0.0, 0.0, 0.1106], ["Ga", 0.1667, 0.3333, 0.1106], ["Ga", 0.3333, 0.6667, 0.1106], ["Ga", 0.3333, 0.1667, 0.1106], ["Ga", 0.5, 0.5, 0.1106], ["Ga", 0.6667, 0.8333, 0.1106], ["Ga", 0.5, 0.0, 0.1106], ["Ga", 0.6667, 0.3333, 0.1106], ["Ga", 0.8333, 0.6667, 0.1106], ["Ga", 0.8333, 0.1667, 0.1106], ["N", 0.1667, 0.6667, 0.1242], ["N", 0.3333, 1.0, 0.1242], ["N", 0.1667, 0.1667, 0.1242], ["N", 0.3333, 0.5, 0.1242], ["N", 0.5, 0.8333, 0.1242], ["N", 0.5, 0.3333, 0.1242], ["N", 0.6667, 0.6667, 0.1242], ["N", 0.8333, 1.0, 0.1242], ["N", 0.6667, 0.1667, 0.1242], ["N", 0.8333, 0.5, 0.1242], ["N", 0.0, 0.8333, 0.1242], ["N", 1.0, 0.3333, 0.1242], ["Ga", 0.1667, 0.6667, 0.1658], ["Ga", 0.3333, 1.0, 0.1658], ["Ga", 0.1667, 0.1667, 0.1658], ["Ga", 0.3333, 0.5, 0.1658], ["Ga", 0.5, 0.8333, 0.1658], ["Ga", 0.5, 0.3333, 0.1658], ["Ga", 0.6667, 0.6667, 0.1658], ["Ga", 0.8333, 1.0, 0.1658], ["Ga", 0.6667, 0.1667, 0.1658], ["Ga", 0.8333, 0.5, 0.1658], ["Ga", 0.0, 0.8333, 0.1658], ["Ga", 1.0, 0.3333, 0.1658], ["N", 0.0, 0.5, 0.1795], ["N", 0.1667, 0.8333, 0.1795], ["N", 0.0, 0.0, 0.1795], ["N", 0.1667, 0.3333, 0.1795], ["N", 0.3333, 0.6667, 0.1795], ["N", 0.3333, 0.1667, 0.1795], ["N", 0.5, 0.5, 0.1795], ["N", 0.6667, 0.8333, 0.1795], ["N", 0.5, 0.0, 0.1795], ["N", 0.6667, 0.3333, 0.1795], ["N", 0.8333, 0.6667, 0.1795], ["N", 0.8333, 0.1667, 0.1795], ["Ga", 0.0, 0.5, 0.2211], ["Ga", 0.1667, 0.8333, 0.2211], ["Ga", 0.0, 0.0, 0.2211], ["Ga", 0.1667, 0.3333, 0.2211], ["Ga", 0.3333, 0.6667, 0.2211], ["Ga", 0.3333, 0.1667, 0.2211], ["Ga", 0.5, 0.5, 0.2211], ["Ga", 0.6667, 0.8333, 0.2211], ["Ga", 0.5, 0.0, 0.2211], ["Ga", 0.6667, 0.3333, 0.2211], ["Ga", 0.8333, 0.6667, 0.2211], ["Ga", 0.8333, 0.1667, 0.2211], ["N", 0.1667, 0.6667, 0.2348], ["N", 0.3333, 1.0, 0.2348], ["N", 0.1667, 0.1667, 0.2348], ["N", 0.3333, 0.5, 0.2348], ["N", 0.5, 0.8333, 0.2348], ["N", 0.5, 0.3333, 0.2348], ["N", 0.6667, 0.6667, 0.2348], ["N", 0.8333, 1.0, 0.2348], ["N", 0.6667, 0.1667, 0.2348], ["N", 0.8333, 0.5, 0.2348], ["N", 0.0, 0.8333, 0.2348], ["N", 1.0, 0.3333, 0.2348], ["H", 0.3333, 1.0, 0.2565], ["H", 0.1667, 0.1667, 0.2565], ["H", 0.3333, 0.5, 0.2565], ["H", 0.5, 0.8333, 0.2565], ["H", 0.6667, 0.6667, 0.2565], ["H", 0.6667, 0.1667, 0.2565], ["H", 0.8333, 0.5, 0.2565], ["H", 0.0, 0.8333, 0.2565], ["H", 1.0, 0.3333, 0.2565], ["O", 0.3267, 0.6524, 0.9618], ["O", 0.2694, 0.145, 0.7574], ["Ti", 0.8224, 0.4928, 0.9391], ["Ba", 0.4474, 0.5753, 0.779], ["O", 0.8486, 0.407, 0.9099], ["N", 0.271, 0.3339, 0.8082], ["Ti", 0.7203, 0.8236, 0.7356], ["Ti", 0.2461, 0.3968, 0.8457], ["Ti", 0.3276, 0.0113, 0.941], ["Ba", 0.9948, 0.149, 0.6735], ["Ba", 0.7003, 0.1468, 0.9175], ["O", 0.8259, 0.0298, 0.8269], ["Ti", 0.7262, 0.3283, 0.7241], ["O", 0.3564, 0.5221, 0.6806], ["O", 0.7101, 0.6776, 0.7504], ["N", 0.6386, 0.8247, 0.9586], ["O", 0.5393, 0.5317, 0.9607], ["O", 0.1617, 0.8502, 0.9614], ["O", 0.9772, 0.5165, 0.9611], ["O", 0.588, 0.7745, 0.8462], ["O", 0.9866, 0.6869, 0.9133], ["Ti", 0.0043, 0.1626, 0.9477], ["O", 0.449, 0.3507, 0.6853], ["O", 0.6152, 0.3554, 0.8115], ["Ba", 0.0007, 0.7933, 0.6729], ["Ba", 0.0119, 0.0513, 0.8731], ["Ba", 0.3542, 0.9981, 0.8641], ["O", 0.5591, 0.9419, 0.8772], ["O", 0.514, 0.5144, 0.8319], ["O", 0.4219, 0.422, 0.7358], ["O", 0.498, 0.188, 0.7184], ["N", 0.8476, 0.2217, 0.6399], ["O", 0.1566, 0.3218, 0.9606], ["Ti", 0.3522, 0.7316, 0.7203], ["Ti", 0.4633, 0.7332, 0.8812], ["Ba", 0.8706, 0.5912, 0.7755], ["O", 0.0285, 0.5231, 0.6357], ["O", 0.1816, 0.87, 0.6378], ["O", 0.7833, 0.7587, 0.8062], ["Ti", 0.6706, 0.4858, 0.659], ["Ti", 0.6912, 0.6818, 0.8398], ["Ba", 0.5683, 0.7907, 0.6562], ["N", 0.0326, 0.4156, 0.6842], ["O", 0.6805, 0.3458, 0.9588], ["O", 0.1988, 0.1053, 0.7046], ["O", 0.0518, 0.8522, 0.7422], ["O", 0.756, 0.4159, 0.6865], ["N", 0.1952, 0.371, 0.6395], ["Ti", 0.2032, 0.1549, 0.795], ["Ti", 0.8351, 0.6649, 0.8911], ["O", 0.5348, 0.9778, 0.6354], ["O", 0.7352, 0.1644, 0.7346], ["Ti", 0.8866, 0.9529, 0.8008], ["O", 0.0558, 0.3073, 0.8479], ["O", 0.2322, 0.5665, 0.7403], ["O", 0.5369, 0.6928, 0.9114], ["O", 0.8919, 0.9543, 0.718], ["Ti", 0.7168, 0.3674, 0.8428], ["Ti", 0.6815, 0.6854, 0.9413], ["O", 0.9892, 0.1939, 0.9119], ["Ti", 0.896, 0.2681, 0.8263], ["O", 0.056, 0.0072, 0.8183], ["O", 0.852, 0.1613, 0.9623], ["N", 0.7332, 0.1947, 0.8475], ["Ti", 0.0179, 0.8461, 0.9363], ["Ti", 0.4492, 0.3192, 0.8313], ["Ba", 0.4966, 0.0859, 0.7726], ["O", 0.6724, 0.3458, 0.6364], ["O", 0.4984, 0.9564, 0.8203], ["O", 0.4428, 0.1023, 0.9124], ["Ti", 0.466, 0.7871, 0.9423], ["Ti", 0.3545, 0.3665, 0.6523], ["O", 0.8064, 0.625, 0.6379], ["O", 0.8598, 0.8267, 0.9173], ["O", 0.5313, 0.2823, 0.8616], ["O", 0.3559, 0.7701, 0.9072], ["Ti", 0.0644, 0.4332, 0.723], ["O", 0.519, 0.5006, 0.6347], ["O", 0.3461, 0.1559, 0.9615], ["O", 0.9396, 0.9523, 0.6386], ["O", 0.0232, 0.2531, 0.7319], ["O", 0.0142, 0.0727, 0.7711], ["O", 0.4603, 0.9551, 0.9584], ["O", 0.3146, 0.5697, 0.8651], ["O", 0.3278, 0.6612, 0.6332], ["Ti", 0.4958, 0.5487, 0.7057], ["O", 0.8804, 0.2275, 0.7865], ["O", 0.3324, 0.2058, 0.636], ["O", 0.6691, 0.3823, 0.7522], ["O", 0.7655, 0.5529, 0.8553], ["O", 0.1657, 0.9744, 0.9148], ["Ba", 0.3988, 0.0421, 0.6667], ["O", 0.9204, 0.4526, 0.7357], ["Ti", 0.6371, 0.9827, 0.8415], ["Ti", 0.878, 0.3773, 0.6565], ["Ba", 0.4409, 0.3457, 0.9176], ["O", 0.8241, 0.7943, 0.865], ["O", 0.3409, 0.1357, 0.8147], ["Ti", 0.3723, 0.2411, 0.7213], ["O", 0.8945, 0.4318, 0.8233], ["O", 0.7493, 0.9433, 0.7673], ["O", 0.0082, 0.0007, 0.9609], ["O", 0.8387, 0.682, 0.9621], ["O", 0.2933, 0.2877, 0.8648], ["O", 0.2717, 0.7125, 0.6855], ["O", 0.3791, 0.8779, 0.7385], ["Ba", 0.1229, 0.5119, 0.9188], ["Ti", 0.8665, 0.1409, 0.7541], ["N", 0.535, 0.7364, 0.7183], ["Ti", 0.0765, 0.0134, 0.7368], ["Ti", 0.1988, 0.5374, 0.659], ["N", 0.6972, 0.552, 0.9147], ["O", 0.6615, 0.6146, 0.6863]]}, "structure_after_r2scan": {"lattice_angstrom": [[9.567, 5.524, 0.0], [-9.567, 5.524, 0.0], [0.0, 0.0, 46.98]], "sites_fractional": [["Ga", 0.0067, 0.504, 0.596], ["Ga", 0.1686, 0.8363, 0.6004], ["Ga", 0.9928, 0.9923, 0.6015], ["Ga", 0.1665, 0.3337, 0.5994], ["Ga", 0.3311, 0.6641, 0.5944], ["Ga", 0.3306, 0.166, 0.5975], ["Ga", 0.5009, 0.4984, 0.5946], ["Ga", 0.6714, 0.838, 0.5876], ["Ga", 0.5051, 0.9996, 0.599], ["Ga", 0.6677, 0.332, 0.5967], ["Ga", 0.8354, 0.6631, 0.5983], ["Ga", 0.8346, 0.1745, 0.601], ["N", 0.1687, 0.6725, 0.5829], ["N", 0.3373, 0.002, 0.5849], ["N", 0.1602, 0.162, 0.5853], ["N", 0.3343, 0.4972, 0.5826], ["N", 0.5003, 0.8314, 0.5822], ["N", 0.5008, 0.3317, 0.583], ["N", 0.67, 0.6673, 0.5836], ["N", 0.8361, 0.0081, 0.5841], ["N", 0.6683, 0.1668, 0.5839], ["N", 0.8357, 0.4996, 0.5835], ["N", 0.998, 0.831, 0.5848], ["N", 0.0032, 0.3349, 0.5838], ["Ga", 0.1659, 0.6682, 0.5419], ["Ga", 0.3336, 0.0, 0.5432], ["Ga", 0.1654, 0.1661, 0.5433], ["Ga", 0.3322, 0.4985, 0.5416], ["Ga", 0.4978, 0.8337, 0.5408], ["Ga", 0.4998, 0.3316, 0.5418], ["Ga", 0.6677, 0.6647, 0.5409], ["Ga", 0.8381, 0.0056, 0.5419], ["Ga", 0.6673, 0.1665, 0.5427], ["Ga", 0.8339, 0.4998, 0.5421], ["Ga", 0.0005, 0.8336, 0.5433], ["Ga", 0.0007, 0.3333, 0.5426], ["N", 0.0, 0.5, 0.5283], ["N", 0.1667, 0.8333, 0.5283], ["N", 0.0, 0.0, 0.5283], ["N", 0.1667, 0.3333, 0.5283], ["N", 0.3333, 0.6667, 0.5283], ["N", 0.3333, 0.1667, 0.5283], ["N", 0.5, 0.5, 0.5283], ["N", 0.6667, 0.8333, 0.5283], ["N", 0.5, 0.0, 0.5283], ["N", 0.6667, 0.3333, 0.5283], ["N", 0.8333, 0.6667, 0.5283], ["N", 0.8333, 0.1667, 0.5283], ["Ga", 0.0, 0.5, 0.4867], ["Ga", 0.1667, 0.8333, 0.4867], ["Ga", 0.0, 0.0, 0.4867], ["Ga", 0.1667, 0.3333, 0.4867], ["Ga", 0.3333, 0.6667, 0.4867], ["Ga", 0.3333, 0.1667, 0.4867], ["Ga", 0.5, 0.5, 0.4867], ["Ga", 0.6667, 0.8333, 0.4867], ["Ga", 0.5, 0.0, 0.4867], ["Ga", 0.6667, 0.3333, 0.4867], ["Ga", 0.8333, 0.6667, 0.4867], ["Ga", 0.8333, 0.1667, 0.4867], ["N", 0.1667, 0.6667, 0.473], ["N", 0.3333, 1.0, 0.473], ["N", 0.1667, 0.1667, 0.473], ["N", 0.3333, 0.5, 0.473], ["N", 0.5, 0.8333, 0.473], ["N", 0.5, 0.3333, 0.473], ["N", 0.6667, 0.6667, 0.473], ["N", 0.8333, 1.0, 0.473], ["N", 0.6667, 0.1667, 0.473], ["N", 0.8333, 0.5, 0.473], ["N", 0.0, 0.8333, 0.473], ["N", 1.0, 0.3333, 0.473], ["Ga", 0.1667, 0.6667, 0.4314], ["Ga", 0.3333, 1.0, 0.4314], ["Ga", 0.1667, 0.1667, 0.4314], ["Ga", 0.3333, 0.5, 0.4314], ["Ga", 0.5, 0.8333, 0.4314], ["Ga", 0.5, 0.3333, 0.4314], ["Ga", 0.6667, 0.6667, 0.4314], ["Ga", 0.8333, 1.0, 0.4314], ["Ga", 0.6667, 0.1667, 0.4314], ["Ga", 0.8333, 0.5, 0.4314], ["Ga", 0.0, 0.8333, 0.4314], ["Ga", 1.0, 0.3333, 0.4314], ["N", 0.0, 0.5, 0.4178], ["N", 0.1667, 0.8333, 0.4178], ["N", 0.0, 0.0, 0.4178], ["N", 0.1667, 0.3333, 0.4178], ["N", 0.3333, 0.6667, 0.4178], ["N", 0.3333, 0.1667, 0.4178], ["N", 0.5, 0.5, 0.4178], ["N", 0.6667, 0.8333, 0.4178], ["N", 0.5, 0.0, 0.4178], ["N", 0.6667, 0.3333, 0.4178], ["N", 0.8333, 0.6667, 0.4178], ["N", 0.8333, 0.1667, 0.4178], ["Ga", 0.0, 0.5, 0.3761], ["Ga", 0.1667, 0.8333, 0.3761], ["Ga", 0.0, 0.0, 0.3761], ["Ga", 0.1667, 0.3333, 0.3761], ["Ga", 0.3333, 0.6667, 0.3761], ["Ga", 0.3333, 0.1667, 0.3761], ["Ga", 0.5, 0.5, 0.3761], ["Ga", 0.6667, 0.8333, 0.3761], ["Ga", 0.5, 0.0, 0.3761], ["Ga", 0.6667, 0.3333, 0.3761], ["Ga", 0.8333, 0.6667, 0.3761], ["Ga", 0.8333, 0.1667, 0.3761], ["N", 0.1667, 0.6667, 0.3625], ["N", 0.3333, 1.0, 0.3625], ["N", 0.1667, 0.1667, 0.3625], ["N", 0.3333, 0.5, 0.3625], ["N", 0.5, 0.8333, 0.3625], ["N", 0.5, 0.3333, 0.3625], ["N", 0.6667, 0.6667, 0.3625], ["N", 0.8333, 1.0, 0.3625], ["N", 0.6667, 0.1667, 0.3625], ["N", 0.8333, 0.5, 0.3625], ["N", 0.0, 0.8333, 0.3625], ["N", 1.0, 0.3333, 0.3625], ["H", 0.3333, 1.0, 0.3408], ["H", 0.1667, 0.1667, 0.3408], ["H", 0.3333, 0.5, 0.3408], ["H", 0.5, 0.8333, 0.3408], ["H", 0.6667, 0.6667, 0.3408], ["H", 0.6667, 0.1667, 0.3408], ["H", 0.8333, 0.5, 0.3408], ["H", 0.0, 0.8333, 0.3408], ["H", 1.0, 0.3333, 0.3408], ["Ga", 0.9959, 0.5009, 0.9993], ["Ga", 0.1649, 0.8317, 0.0005], ["Ga", 0.9993, 0.9966, 0.0009], ["Ga", 0.1669, 0.3344, 0.9999], ["Ga", 0.3305, 0.6626, 0.0013], ["Ga", 0.3328, 0.1662, 0.0008], ["Ga", 0.5039, 0.504, 0.9994], ["Ga", 0.6644, 0.8342, 0.9985], ["Ga", 0.4947, 0.9934, 0.9993], ["Ga", 0.6653, 0.3337, 0.9982], ["Ga", 0.8324, 0.6671, 0.0016], ["Ga", 0.8329, 0.1662, 0.0011], ["N", 0.1647, 0.6653, 0.0135], ["N", 0.3327, 0.9988, 0.0138], ["N", 0.1661, 0.1664, 0.0136], ["N", 0.3341, 0.4977, 0.0134], ["N", 0.4972, 0.8313, 0.0139], ["N", 0.5001, 0.3343, 0.0129], ["N", 0.6672, 0.6701, 0.0142], ["N", 0.8324, 0.9982, 0.0138], ["N", 0.6623, 0.1639, 0.012], ["N", 0.8293, 0.4983, 0.014], ["N", 0.0003, 0.8326, 0.0144], ["N", 0.0001, 0.336, 0.0135], ["Ga", 0.1661, 0.6664, 0.0551], ["Ga", 0.3336, 0.9997, 0.0552], ["Ga", 0.1667, 0.1668, 0.0552], ["Ga", 0.3337, 0.4994, 0.0552], ["Ga", 0.5003, 0.8335, 0.0552], ["Ga", 0.5007, 0.3341, 0.0547], ["Ga", 0.6666, 0.6676, 0.0552], ["Ga", 0.8327, 0.999, 0.0551], ["Ga", 0.6656, 0.1664, 0.0545], ["Ga", 0.8327, 0.4995, 0.0552], ["Ga", 0.0001, 0.8333, 0.0557], ["Ga", 0.0004, 0.3343, 0.055], ["N", 0.0, 0.5, 0.0689], ["N", 0.1667, 0.8333, 0.0689], ["N", 0.0, 0.0, 0.0689], ["N", 0.1667, 0.3333, 0.0689], ["N", 0.3333, 0.6667, 0.0689], ["N", 0.3333, 0.1667, 0.0689], ["N", 0.5, 0.5, 0.0689], ["N", 0.6667, 0.8333, 0.0689], ["N", 0.5, 0.0, 0.0689], ["N", 0.6667, 0.3333, 0.0689], ["N", 0.8333, 0.6667, 0.0689], ["N", 0.8333, 0.1667, 0.0689], ["Ga", 0.0, 0.5, 0.1106], ["Ga", 0.1667, 0.8333, 0.1106], ["Ga", 0.0, 0.0, 0.1106], ["Ga", 0.1667, 0.3333, 0.1106], ["Ga", 0.3333, 0.6667, 0.1106], ["Ga", 0.3333, 0.1667, 0.1106], ["Ga", 0.5, 0.5, 0.1106], ["Ga", 0.6667, 0.8333, 0.1106], ["Ga", 0.5, 0.0, 0.1106], ["Ga", 0.6667, 0.3333, 0.1106], ["Ga", 0.8333, 0.6667, 0.1106], ["Ga", 0.8333, 0.1667, 0.1106], ["N", 0.1667, 0.6667, 0.1242], ["N", 0.3333, 1.0, 0.1242], ["N", 0.1667, 0.1667, 0.1242], ["N", 0.3333, 0.5, 0.1242], ["N", 0.5, 0.8333, 0.1242], ["N", 0.5, 0.3333, 0.1242], ["N", 0.6667, 0.6667, 0.1242], ["N", 0.8333, 1.0, 0.1242], ["N", 0.6667, 0.1667, 0.1242], ["N", 0.8333, 0.5, 0.1242], ["N", 0.0, 0.8333, 0.1242], ["N", 1.0, 0.3333, 0.1242], ["Ga", 0.1667, 0.6667, 0.1658], ["Ga", 0.3333, 1.0, 0.1658], ["Ga", 0.1667, 0.1667, 0.1658], ["Ga", 0.3333, 0.5, 0.1658], ["Ga", 0.5, 0.8333, 0.1658], ["Ga", 0.5, 0.3333, 0.1658], ["Ga", 0.6667, 0.6667, 0.1658], ["Ga", 0.8333, 1.0, 0.1658], ["Ga", 0.6667, 0.1667, 0.1658], ["Ga", 0.8333, 0.5, 0.1658], ["Ga", 0.0, 0.8333, 0.1658], ["Ga", 1.0, 0.3333, 0.1658], ["N", 0.0, 0.5, 0.1795], ["N", 0.1667, 0.8333, 0.1795], ["N", 0.0, 0.0, 0.1795], ["N", 0.1667, 0.3333, 0.1795], ["N", 0.3333, 0.6667, 0.1795], ["N", 0.3333, 0.1667, 0.1795], ["N", 0.5, 0.5, 0.1795], ["N", 0.6667, 0.8333, 0.1795], ["N", 0.5, 0.0, 0.1795], ["N", 0.6667, 0.3333, 0.1795], ["N", 0.8333, 0.6667, 0.1795], ["N", 0.8333, 0.1667, 0.1795], ["Ga", 0.0, 0.5, 0.2211], ["Ga", 0.1667, 0.8333, 0.2211], ["Ga", 0.0, 0.0, 0.2211], ["Ga", 0.1667, 0.3333, 0.2211], ["Ga", 0.3333, 0.6667, 0.2211], ["Ga", 0.3333, 0.1667, 0.2211], ["Ga", 0.5, 0.5, 0.2211], ["Ga", 0.6667, 0.8333, 0.2211], ["Ga", 0.5, 0.0, 0.2211], ["Ga", 0.6667, 0.3333, 0.2211], ["Ga", 0.8333, 0.6667, 0.2211], ["Ga", 0.8333, 0.1667, 0.2211], ["N", 0.1667, 0.6667, 0.2348], ["N", 0.3333, 1.0, 0.2348], ["N", 0.1667, 0.1667, 0.2348], ["N", 0.3333, 0.5, 0.2348], ["N", 0.5, 0.8333, 0.2348], ["N", 0.5, 0.3333, 0.2348], ["N", 0.6667, 0.6667, 0.2348], ["N", 0.8333, 1.0, 0.2348], ["N", 0.6667, 0.1667, 0.2348], ["N", 0.8333, 0.5, 0.2348], ["N", 0.0, 0.8333, 0.2348], ["N", 1.0, 0.3333, 0.2348], ["H", 0.3333, 1.0, 0.2565], ["H", 0.1667, 0.1667, 0.2565], ["H", 0.3333, 0.5, 0.2565], ["H", 0.5, 0.8333, 0.2565], ["H", 0.6667, 0.6667, 0.2565], ["H", 0.6667, 0.1667, 0.2565], ["H", 0.8333, 0.5, 0.2565], ["H", 0.0, 0.8333, 0.2565], ["H", 1.0, 0.3333, 0.2565], ["O", 0.3271, 0.6523, 0.9617], ["O", 0.2707, 0.1425, 0.7577], ["Ti", 0.8237, 0.4934, 0.9393], ["Ba", 0.4476, 0.5664, 0.7787], ["O", 0.848, 0.409, 0.9097], ["N", 0.2724, 0.3259, 0.8086], ["Ti", 0.7217, 0.8192, 0.7355], ["Ti", 0.2546, 0.3957, 0.8465], ["Ti", 0.3267, 0.0097, 0.9411], ["Ba", 0.9937, 0.1486, 0.6746], ["Ba", 0.7016, 0.1483, 0.9171], ["O", 0.826, 0.027, 0.8268], ["Ti", 0.7224, 0.322, 0.7242], ["O", 0.356, 0.5147, 0.6804], ["O", 0.7124, 0.6737, 0.7506], ["N", 0.6398, 0.8255, 0.9583], ["O", 0.5382, 0.5307, 0.9609], ["O", 0.1609, 0.8497, 0.9613], ["O", 0.9784, 0.5157, 0.961], ["O", 0.5809, 0.7697, 0.8464], ["O", 0.9859, 0.6868, 0.9132], ["Ti", 0.0019, 0.1609, 0.9475], ["O", 0.4559, 0.3491, 0.6852], ["O", 0.6148, 0.3567, 0.8121], ["Ba", 0.9811, 0.7953, 0.673], ["Ba", 0.0109, 0.0509, 0.8725], ["Ba", 0.351, 0.9911, 0.8649], ["O", 0.5617, 0.9421, 0.8776], ["O", 0.5001, 0.5054, 0.8347], ["O", 0.4229, 0.4177, 0.7355], ["O", 0.498, 0.1823, 0.7182], ["N", 0.8472, 0.2177, 0.6403], ["O", 0.1548, 0.3206, 0.9603], ["Ti", 0.3533, 0.7273, 0.7207], ["Ti", 0.4637, 0.7326, 0.8816], ["Ba", 0.8689, 0.5861, 0.7758], ["O", 0.028, 0.5167, 0.6355], ["O", 0.1669, 0.8563, 0.6382], ["O", 0.7731, 0.75, 0.8067], ["Ti", 0.6679, 0.4804, 0.659], ["Ti", 0.6831, 0.675, 0.8405], ["Ba", 0.5633, 0.7902, 0.6571], ["N", 0.0353, 0.4165, 0.6844], ["O", 0.6808, 0.3463, 0.9587], ["O", 0.1993, 0.1022, 0.7048], ["O", 0.0525, 0.85, 0.7442], ["O", 0.755, 0.4115, 0.6866], ["N", 0.1946, 0.3645, 0.6397], ["Ti", 0.2015, 0.1469, 0.7954], ["Ti", 0.8333, 0.6645, 0.8912], ["O", 0.5269, 0.9753, 0.6361], ["O", 0.7329, 0.1586, 0.735], ["Ti", 0.8825, 0.9453, 0.8008], ["O", 0.0622, 0.3095, 0.8473], ["O", 0.2293, 0.5631, 0.7406], ["O", 0.5385, 0.6934, 0.9117], ["O", 0.8931, 0.9458, 0.7174], ["Ti", 0.7178, 0.366, 0.8434], ["Ti", 0.6793, 0.6843, 0.9416], ["O", 0.9855, 0.1916, 0.9117], ["Ti", 0.9006, 0.2713, 0.8264], ["O", 0.0515, 0.9959, 0.818], ["O", 0.8507, 0.161, 0.9623], ["N", 0.7368, 0.1944, 0.8478], ["Ti", 0.0178, 0.8466, 0.9359], ["Ti", 0.4484, 0.3108, 0.8318], ["Ba", 0.4948, 0.0826, 0.7727], ["O", 0.683, 0.3496, 0.636], ["O", 0.4989, 0.9558, 0.8207], ["O", 0.4437, 0.1011, 0.9128], ["Ti", 0.4657, 0.7887, 0.9423], ["Ti", 0.3527, 0.3572, 0.6527], ["O", 0.8016, 0.6239, 0.6377], ["O", 0.8606, 0.8273, 0.9171], ["O", 0.533, 0.2765, 0.862], ["O", 0.3571, 0.7732, 0.9076], ["Ti", 0.0615, 0.4306, 0.7234], ["O", 0.5156, 0.4915, 0.6347], ["O", 0.3461, 0.155, 0.9615], ["O", 0.9378, 0.9559, 0.6385], ["O", 0.0208, 0.25, 0.732], ["O", 0.0129, 0.0691, 0.7713], ["O", 0.4595, 0.954, 0.959], ["O", 0.314, 0.5653, 0.8674], ["O", 0.3283, 0.6563, 0.6329], ["Ti", 0.4978, 0.5432, 0.7053], ["O", 0.8807, 0.2289, 0.7868], ["O", 0.333, 0.1978, 0.6365], ["O", 0.6652, 0.3737, 0.7528], ["O", 0.7635, 0.551, 0.8556], ["O", 0.1666, 0.9743, 0.9145], ["Ba", 0.3764, 0.0106, 0.6692], ["O", 0.9166, 0.4491, 0.7355], ["Ti", 0.6382, 0.9821, 0.8417], ["Ti", 0.8774, 0.3741, 0.6564], ["Ba", 0.4409, 0.3428, 0.9178], ["O", 0.8157, 0.7912, 0.8651], ["O", 0.3385, 0.1279, 0.8159], ["Ti", 0.3734, 0.2369, 0.7211], ["O", 0.8958, 0.4328, 0.824], ["O", 0.7504, 0.9398, 0.7671], ["O", 0.0071, 0.0002, 0.9609], ["O", 0.8379, 0.6828, 0.9621], ["O", 0.2891, 0.279, 0.866], ["O", 0.2874, 0.7153, 0.6848], ["O", 0.3808, 0.8768, 0.7377], ["Ba", 0.1231, 0.5094, 0.9184], ["Ti", 0.8661, 0.1393, 0.7548], ["N", 0.5341, 0.7288, 0.7187], ["Ti", 0.0776, 0.0104, 0.7374], ["Ti", 0.2013, 0.5318, 0.659], ["N", 0.695, 0.552, 0.9145], ["O", 0.6662, 0.614, 0.6863]]}, "definitions": "The barrier for holes is the channel's valence edge less the insulator's, and that for electrons is the insulator's conduction edge less the channel's. By our own rule, the glass's valence edge passes over one filled level for every 20 anions, which in oxides usually puts it 0.2 to 0.7 eV under the highest, and with nitrogen can put it further. Its conduction edge passes over up to as many empty levels that are spread over fewer than ten atoms.", "run_times": ["r²SCAN and HSE06 on the channel's crystal (4 atoms): 11 s on 16 vCPUs (Intel Xeon).", "melt, quench and vibrations of the glass with PET-MAD, 6 runs (97 atoms): 1,449 to 1,665 s each on 4 vCPUs (AMD EPYC).", "r²SCAN relaxation of the glass in the DFT code, 6 runs (97 atoms): 287 to 1,271 s each on 16 vCPUs (Intel Xeon).", "levels of the glass in the DFT code, once with HSE06 and twice with dielectric-dependent PBE0, 6 runs (97 atoms): 453 to 743 s each on 16 vCPUs (Intel Xeon).", "melt and quench of the insulator on the channel with PET-MAD, 10 runs (281 atoms): 1,056 to 3,447 s each on 16 vCPUs (AMD EPYC).", "r²SCAN relaxation of the stack in the DFT code, 10 runs (371 atoms): 430 to 963 s each on 16 vCPUs (Intel Xeon)."]}